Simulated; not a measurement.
{"formula": "Ba3PdSn2O9", "space_group": "P-3m1", "property": "Bader charges", "method": {"name": "r²SCAN, with Bader's analysis of the density", "program": "our DFT code", "known_error": "In our tests on over 100 crystals, our DFT code's and VASP's mean charges of an element differed by 0.01 e in the median, and by about 0.3 e at most, in perchlorates, where our DFT code's match a calculation with all the electrons."}, "notes": ["Sites are numbered by element in the order of the structure's list, and are given only where an element's atoms differ by 0.05 e or more.", "A Bader charge is not an oxidation state: in a salt it's usually smaller, and in an alloy it also counts how the atoms share the space.", "Our own script averages the atoms' charges, and gives any maximum of the density on a bond between two like atoms of a non-metal or metalloid to those atoms.", "The values leave out spin–orbit coupling.", "The remaining notes are on the crystal's structure and ground state.", "The gap of an oxide of Zn, Cd, In or tetravalent Sn in r²SCAN is often half the real one."], "structure": {"cell": {"a": 5.794, "c": 7.095}, "sites": [["Ba", "1a", 0, 0, 0], ["Ba", "2d", "1/3", "2/3", 0.3405], ["Pd", "1b", 0, 0, 0.5], ["Sn", "2d", "1/3", "2/3", 0.8332], ["O", "3e", 0.5, 0, 0], ["O", "6i", 0.1651, 0.8349, 0.6661]], "relaxed_in": "r²SCAN", "starting_structure": "a calculated one from the Alexandria database"}, "values": {"mean_charges_e": {"Ba": 1.59, "Pd": 1.52, "Sn": 2.59, "O": -1.27}, "charges_of_unlike_sites_e": {"O1": -1.37, "O2": -1.23}, "mean_basin_volumes_Å3": {"Ba": 21.3, "Pd": 10.8, "Sn": 9.4, "O": 12.5}}, "ground_state": {"method": "r²SCAN", "program": "our DFT code", "energy_above_hull_meV_per_atom": 57, "magnetic_order": "none"}, "run_times": {"this_property": ["Our DFT code, r²SCAN single point with Bader charges (15 atoms, 243 k-points): 21 s on 4 vCPUs (AMD EPYC)."]}}